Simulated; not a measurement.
{"formula": "ScPd9Bi2", "space_group": "P4/mmm", "property": "electric field gradients and quadrupole couplings", "method": {"name": "r²SCAN", "program": "our DFT code", "known_error": "In our tests on 74 crystals, 83 quadrupole couplings of various elements lay typically 10% from the measured ones, and within 25% four times in five, though small ones can be far off."}, "notes": ["The gradients are for atoms at rest. Vzz is the tensor's principal value of largest size. A coupling is the size of eQVzz/h, for the isotope's tabulated quadrupole moment Q (Stone, IAEA, INDC(NDS)-0833, 2021, and for Bi arXiv:2503.19488). A site's number counts its element's sites in the structure's order. The gradients are calculated with harder PAW data than usual, which can change the gradients at elements other than Bi by about a tenth.", "Spin–orbit coupling is left out, which can move the gradients at and beside Bi. In our tests it moved some heavy elements' by next to nothing, and Bi's in Bi₂Se₃ by over half."], "caution": "Some of these results are doubtful; see the notes after them.", "values": {"sites": {"Sc": {"Vzz_1e21_V_per_m2": 0.68, "asymmetry": 0.0, "isotope": "45Sc", "quadrupole_coupling_size_MHz": 3.61, "highest_NQR_line_MHz": 0.774}, "Pd1": {"Vzz_1e21_V_per_m2": -6.88, "asymmetry": 0.0, "isotope": "105Pd", "quadrupole_coupling_size_MHz": 110, "highest_NQR_line_MHz": 32.9}, "Pd2": {"Vzz_1e21_V_per_m2": -8.78, "asymmetry": 0.08, "isotope": "105Pd", "quadrupole_coupling_size_MHz": 140, "highest_NQR_line_MHz": 42.0}, "Pd3": {"Vzz_1e21_V_per_m2": -8.76, "asymmetry": 0.0, "isotope": "105Pd", "quadrupole_coupling_size_MHz": 140, "highest_NQR_line_MHz": 41.9}, "Pd4": {"Vzz_1e21_V_per_m2": -8.85, "asymmetry": 0.26, "isotope": "105Pd", "quadrupole_coupling_size_MHz": 141, "highest_NQR_line_MHz": 41.8}, "Bi": {"Vzz_1e21_V_per_m2": 7.97, "asymmetry": 0.0, "Vzz_axis": "along c", "isotope": "209Bi", "quadrupole_coupling_size_MHz": 81.3, "highest_NQR_line_MHz": 13.6}}}, "structure": {"cell": {"a": 4.06, "c": 12.155}, "sites": [["Sc", "1a", 0, 0, 0], ["Pd", "1c", 0.5, 0.5, 0], ["Pd", "2e", 0, 0.5, 0.5], ["Pd", "2h", 0.5, 0.5, 0.3332], ["Pd", "4i", 0, 0.5, 0.1588], ["Bi", "2g", 0, 0, 0.3276]], "relaxed_in": "r²SCAN", "starting_structure": "a calculated one from the Alexandria database"}, "ground_state": {"method": "r²SCAN", "program": "our DFT code", "energy_above_hull_meV_per_atom": 11, "magnetic_order": "none"}, "notes_on_the_results": {"notes": ["At Bi, a coarser mesh of k-points changes the gradient by 8%.", "By Löwdin's projections, Bi's p orbital along the axis of Vzz holds 1.00 electrons, and the two across it 1.02 each on average. These counts move charge from anions to cations, so they compare only between sites with like neighbours, and to about 0.03 electron. In our tests an imbalance of under 0.2 electron followed the gradient poorly.", "The gradient at Pd1, Pd2, Pd3 and Pd4 is what is left of large parts that cancel. In our repeats of gradients over 0.3 × 10²¹ V/m² that passed our other checks, our DFT code's and VASP's sizes differed by over a quarter at 3 of 36 sites of Pd and 12 of 55 of Pt.", "At Sc, Pd1, Pd2, Pd3 and Pd4, a coarser mesh of k-points may change the gradient by up to a quarter, or by 0.04 × 10²¹ V/m² where it is small.", "The remaining notes are on the crystal's structure and ground state.", "Spin–orbit coupling takes the ground state's density of states at the Fermi level from 0.36 to 0.46 per eV per atom."]}, "run_times": {"this_property": ["Our DFT code, r²SCAN single point with electric field gradients (12 atoms, 968 k-points, 800 eV cutoff): 37 s on 16 vCPUs (AMD EPYC).", "Our DFT code, r²SCAN single point with electric field gradients (12 atoms, 432 k-points, 800 eV cutoff): 61 s on 4 vCPUs (AMD EPYC).", "Our DFT code, r²SCAN single point (12 atoms, 432 k-points): 33 s on 4 vCPUs (AMD EPYC).", "Together these used 16 vCPU-minutes."]}}